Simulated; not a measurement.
{"formula": "Mg3RhBi", "space_group": "Pm", "property": "orbital make-up of the electronic states", "method": {"name": "r²SCAN, with Löwdin's projections of the states", "program": "our DFT code", "known_error": "In our tests on 61 crystals, our DFT code and VASP agreed within 0.05 eV on a centre and 1 point on a share nine times in ten, but another choice of orbitals often changes a share by 10 to 60% of itself, and typically moves a centre by 0.1 eV, or by 0.3 for an early metal's d and 0.7 for a metal's p."}, "notes": ["Our DFT code projects the states on free atoms' orbitals, made orthogonal by Löwdin's method, and our own script averages over energy, so counts and shares are approximate.", "A shell's centre is the mean energy of the middle 80% of its filled states, over all its element's atoms, and its marks are the means around their 10% and 90% points. Its count includes its share of the bonds, so a formally empty shell has one too.", "Energies are from the Fermi level, and states are counted down to −12 eV, or −17 for Bi 6s and Bi 6p. A shell may have gaps between its marks, so its centre is a mean and needn't be a level. Weight in a distant band can pull a mark far out, and the centre too.", "Densities of states are of both spins, and are converged to about 5%, except beside narrow peaks and in dips. Those at the Fermi level are averaged over about 0.1 eV, so beside a steep edge they take in its tail.", "These states are calculated without spin–orbit coupling, which would split Bi 6p."], "caution": "Some of these results are doubtful; see the notes after them.", "values": {"filled_shells": {"Rh 4d": {"electrons_per_atom": 8.9, "centre_eV": -2.14, "lower_mark_eV": -3.6, "upper_mark_eV": -0.9}, "Bi 6s": {"electrons_per_atom": 1.9, "centre_eV": -11.31, "lower_mark_eV": -12.0, "upper_mark_eV": -6.7}, "Bi 6p": {"electrons_per_atom": 4.2, "centre_eV": -3.11, "lower_mark_eV": -5.2, "upper_mark_eV": -0.7}}, "states_at_the_fermi_level_per_eV_per_atom": 0.32, "mean_states_per_eV_per_atom_in_ranges_from_the_fermi_level": {"−1.5 to 0 eV": 0.58, "−0.3 to 0 eV": 0.37, "0 to 0.3 eV": 0.32, "0 to 1.5 eV": 0.32}, "shares_at_the_fermi_level_percent": {"Bi 6p": 27, "Rh 4d": 24, "Bi 6s": 1, "the rest": 48}, "states_at_the_fermi_level_per_eV_per_atom_of_its_element": {"Rh 4d": 0.39, "Bi 6s": 0.023, "Bi 6p": 0.43}}, "structure": {"cell": {"a": 5.503, "b": 4.559, "c": 8.769, "beta": 104.68}, "sites": [["Mg", "1a", 0, 0, 0], ["Mg", "1a", 0.1431, 0, 0.4974], ["Mg", "1a", 0.4652, 0, 0.8518], ["Mg", "1a", 0.6126, 0, 0.3422], ["Mg", "1b", 0.0933, 0.5, 0.743], ["Mg", "1b", 0.3993, 0.5, 0.0833], ["Rh", "1a", 0.8311, 0, 0.6791], ["Rh", "1b", 0.7437, 0.5, 0.9097], ["Bi", "1b", 0.5405, 0.5, 0.5918], ["Bi", "1b", 0.9461, 0.5, 0.2383]], "relaxed_in": "r²SCAN", "starting_structure": "a calculated one from the Alexandria database"}, "ground_state": {"method": "r²SCAN", "program": "our DFT code", "energy_above_hull_meV_per_atom": 136, "magnetic_order": "none"}, "notes_on_the_results": {"notes": ["Within 1.5 eV of the Fermi level the density of states, per eV and atom and averaged over about 0.1 eV, is highest (1.08) at the lower end of that range. Within 1.5 eV of the Fermi level it is lowest (0.24) at +1.00 eV.", "The rest of the states lies in shells that aren't named, such as most elements' outer s, or in no orbital, as between the atoms. At the Fermi level it is so large that the named shells are a poor description. Most metals' empty p shells aren't projected on, so their neighbours' counts and shares take in part of that weight."]}, "run_times": {"this_property": ["Our DFT code, r²SCAN single point with density of states (10 atoms, 280 k-points, 1,560-point k-mesh for the density of states): 90 s on 16 vCPUs (Intel Xeon)."]}}